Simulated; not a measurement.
{"formula": "Ta3N5", "space_group": "Cmcm", "property": "the gap and the moments in a hybrid functional", "method": {"name": "a hybrid functional, starting from the crystal as relaxed in r²SCAN", "program": "dft", "settings": {"hybrid": "B3LYP"}, "run_in": "B3LYP", "as_run": ["The DFT code calculated the crystal as relaxed in r²SCAN, with no atom moved, in B3LYP, which has 20% exact exchange at every range, with parameters fitted to molecules."], "in_general": "Bands and any moments are made self-consistent in the hybrid from the ground state's magnetic order, with atoms held and without spin–orbit coupling. The less a crystal screens, the more exact exchange it needs. In our tests against 125 nonmagnetic solids' measured gaps, HSE06 was mostly nearer where PBE0 gave under 5 eV, which averaged 0.5 too wide. PBE0 was nearer above. Beyond 6.5 eV both fell short. The DFT code gives the levels and the moments, and our own scripts find the band edges among them."}, "notes": ["The DFT code calculated the crystal as relaxed in r²SCAN, with no atom moved, in B3LYP, which has 20% exact exchange at every range, with parameters fitted to molecules."], "structure": {"cell": {"a": 3.873, "b": 10.261, "c": 10.296}, "sites": [["Ta", "4c", 0, 0.1968, 0.25], ["Ta", "8f", 0, 0.1333, 0.56], ["N", "4c", 0, 0.763, 0.25], ["N", "8f", 0, 0.047, 0.1188], ["N", "8f", 0, 0.3079, 0.0741]], "relaxed_in": "r²SCAN", "starting_structure": "a measured one from the Crystallography Open Database"}, "values": {"band_gap_by_B3LYP_in_eV": 2.64}, "notes_on_the_results": {"notes": ["Band gap (B3LYP): 2.64 eV, indirect, from a point near k = (0.29, 0, 0) to the zone-boundary point k = (0, 1, 0). The least direct gap is 2.84 eV, at a point near k = (0, 0.5, 0). r²SCAN's own gap is 1.60 eV, and its least direct gap is 1.84 eV. Here k is in the reciprocal axes of the conventional cell."]}, "run_times": {"this_calculation": ["B3LYP single point with band energies (16 atoms, 81 k-points, bands at 10 k-points): 94 s on 16 vCPUs (AMD EPYC)."]}}